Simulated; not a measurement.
{"formula": "K3GdF6", "space_group": "P2_1/c", "property": "infrared spectrum", "method": {"name": "r²SCAN, from the harmonic vibrations at Γ and the Born charges, with those charges from Berry phases, and with the electronic permittivity in HSE06", "program": "dft", "known_error": "In our tests of r²SCAN on 200 measured infrared and Raman lines of 41 crystals, half of the frequencies were within 1.6% and nine in ten within 7%, soft ones worst, but no intensity was compared with a measurement; none of those tests was on a magnet."}, "notes": ["In our tests HSE06's electronic permittivity was 5% below the measured one in MnO, and 7 to 25% below PBEsol+U's in four oxides.", "By symmetry, the optical modes are 12Ag + 12Bg, seen in Raman spectra alone; and 17Au + 16Bu, seen in infrared spectra alone.", "Only a few kinds of bond are examined in naming a mode's motion, so it may also stretch others.", "The lines are at their harmonic, transverse frequencies. Stability away from Γ wasn't calculated. Intensities are areas, averaged over directions and for a mole of the formula as it's written. A relative one has the largest as 100, and is null where symmetry forbids the line. Brackets give the direction of the field that is absorbed. Only the main shares of the kinetic energy are given.", "The remaining notes are on the crystal's structure and ground state.", "The gap of a halide in r²SCAN is typically 25 to 35% too narrow, by our tests.", "r²SCAN can choose the wrong magnetic order, or give one to a crystal that really has none."], "caution": "Some of these results are doubtful; see the notes after them.", "structure": {"cell": {"a": 6.335, "b": 6.612, "c": 10.871, "beta": 124.03}, "sites": [["K", "2a", 0, 0, 0], ["K", "4e", 0.2208, 0.0566, 0.7422], ["Gd", "2d", 0.5, 0, 0.5], ["F", "4e", 0.1645, 0.1798, 0.4474], ["F", "4e", 0.2467, 0.7296, 0.4203], ["F", "4e", 0.3984, 0.0671, 0.2728]], "relaxed_in": "r²SCAN", "starting_structure": "a calculated one from the Materials Project"}, "values": {"infrared_active_lines": 33, "strongest_line_cm-1": 347, "its_intensity_km_per_mol": 317, "total_intensity_km_per_mol": 1895, "highest_polar_longitudinal_frequency_cm-1": 441, "lines": [{"frequency_cm-1": 26, "symmetry": "Au (∥ b)", "relative_intensity": 2, "raman_active": false, "kinetic_energy": "F 49%, Gd 37%", "motion": "shifts GdF₆ groups"}, {"frequency_cm-1": 33, "symmetry": "Bu (⊥ b)", "relative_intensity": 22, "raman_active": false, "kinetic_energy": "F 56%, Gd 24%, K 20%", "motion": "shifts GdF₆ groups"}, {"frequency_cm-1": 49, "symmetry": "Ag", "relative_intensity": null, "raman_active": true, "kinetic_energy": "F 63%, K 37%"}, {"frequency_cm-1": 53, "symmetry": "Bg", "relative_intensity": null, "raman_active": true, "kinetic_energy": "F 79%, K 21%", "motion": "turns GdF₆ groups"}, {"frequency_cm-1": 62, "symmetry": "Au (∥ b)", "relative_intensity": 0, "raman_active": false, "kinetic_energy": "Gd 58%, F 24%, K 17%", "motion": "shifts GdF₆ groups"}, {"frequency_cm-1": 68, "symmetry": "Bu (⊥ b)", "relative_intensity": 10, "raman_active": false, "kinetic_energy": "Gd 42%, F 29%, K 28%"}, {"frequency_cm-1": 72, "symmetry": "Ag", "relative_intensity": null, "raman_active": true, "kinetic_energy": "F 81%, K 19%", "motion": "turns GdF₆ groups"}, {"frequency_cm-1": 75, "symmetry": "Au (∥ b)", "relative_intensity": 5, "raman_active": false, "kinetic_energy": "K 70%, F 27%"}, {"frequency_cm-1": 83, "symmetry": "Au (∥ b)", "relative_intensity": 1, "raman_active": false, "kinetic_energy": "F 65%, Gd 24%", "motion": "bends GdF₆ groups"}, {"frequency_cm-1": 88, "symmetry": "Bu (⊥ b)", "relative_intensity": 4, "raman_active": false, "kinetic_energy": "K 54%, F 43%"}, {"frequency_cm-1": 100, "symmetry": "Bg", "relative_intensity": null, "raman_active": true, "kinetic_energy": "F 61%, K 39%", "motion": "turns GdF₆ groups"}, {"frequency_cm-1": 101, "symmetry": "Bg", "relative_intensity": null, "raman_active": true, "kinetic_energy": "F 62%, K 38%"}, {"frequency_cm-1": 103, "symmetry": "Au (∥ b)", "relative_intensity": 5, "raman_active": false, "kinetic_energy": "K 67%, F 25%"}, {"frequency_cm-1": 104, "symmetry": "Ag", "relative_intensity": null, "raman_active": true, "kinetic_energy": "K 86%"}, {"frequency_cm-1": 106, "symmetry": "Bu (⊥ b)", "relative_intensity": 19, "raman_active": false, "kinetic_energy": "K 49%, F 45%"}, {"frequency_cm-1": 106, "symmetry": "Au (∥ b)", "relative_intensity": 1, "raman_active": false, "kinetic_energy": "K 67%, F 30%"}, {"frequency_cm-1": 117, "symmetry": "Au (∥ b)", "relative_intensity": 1, "raman_active": false, "kinetic_energy": "F 57%, K 33%", "motion": "bends GdF₆ groups"}, {"frequency_cm-1": 118, "symmetry": "Bg", "relative_intensity": null, "raman_active": true, "kinetic_energy": "K 59%, F 41%"}, {"frequency_cm-1": 125, "symmetry": "Bu (⊥ b)", "relative_intensity": 13, "raman_active": false, "kinetic_energy": "K 57%, F 35%"}, {"frequency_cm-1": 132, "symmetry": "Bu (⊥ b)", "relative_intensity": 0, "raman_active": false, "kinetic_energy": "K 60%, F 28%"}, {"frequency_cm-1": 132, "symmetry": "Au (∥ b)", "relative_intensity": 0, "raman_active": false, "kinetic_energy": "K 37%, F 37%, Gd 26%"}, {"frequency_cm-1": 132, "symmetry": "Ag", "relative_intensity": null, "raman_active": true, "kinetic_energy": "F 71%, K 29%", "motion": "turns GdF₆ groups"}, {"frequency_cm-1": 144, "symmetry": "Bu (⊥ b)", "relative_intensity": 5, "raman_active": false, "kinetic_energy": "K 42%, Gd 31%, F 27%"}, {"frequency_cm-1": 145, "symmetry": "Ag", "relative_intensity": null, "raman_active": true, "kinetic_energy": "K 59%, F 41%"}, {"frequency_cm-1": 147, "symmetry": "Bg", "relative_intensity": null, "raman_active": true, "kinetic_energy": "K 68%, F 32%"}, {"frequency_cm-1": 150, "symmetry": "Bu (⊥ b)", "relative_intensity": 10, "raman_active": false, "kinetic_energy": "K 57%, F 35%"}, {"frequency_cm-1": 154, "symmetry": "Au (∥ b)", "relative_intensity": 0, "raman_active": false, "kinetic_energy": "K 49%, F 41%"}, {"frequency_cm-1": 155, "symmetry": "Bg", "relative_intensity": null, "raman_active": true, "kinetic_energy": "F 52%, K 48%"}, {"frequency_cm-1": 157, "symmetry": "Ag", "relative_intensity": null, "raman_active": true, "kinetic_energy": "K 54%, F 46%"}, {"frequency_cm-1": 163, "symmetry": "Bu (⊥ b)", "relative_intensity": 1, "raman_active": false, "kinetic_energy": "K 45%, F 41%"}, {"frequency_cm-1": 166, "symmetry": "Au (∥ b)", "relative_intensity": 17, "raman_active": false, "kinetic_energy": "F 54%, K 39%"}, {"frequency_cm-1": 172, "symmetry": "Au (∥ b)", "relative_intensity": 2, "raman_active": false, "kinetic_energy": "K 73%, F 21%"}, {"frequency_cm-1": 182, "symmetry": "Bu (⊥ b)", "relative_intensity": 36, "raman_active": false, "kinetic_energy": "F 74%, K 22%", "motion": "bends GdF₆ groups"}, {"frequency_cm-1": 183, "symmetry": "Au (∥ b)", "relative_intensity": 47, "raman_active": false, "kinetic_energy": "F 71%, K 27%", "motion": "bends GdF₆ groups"}, {"frequency_cm-1": 192, "symmetry": "Ag", "relative_intensity": null, "raman_active": true, "kinetic_energy": "F 86%", "motion": "bends GdF₆ groups"}, {"frequency_cm-1": 197, "symmetry": "Bu (⊥ b)", "relative_intensity": 45, "raman_active": false, "kinetic_energy": "F 54%, K 41%"}, {"frequency_cm-1": 204, "symmetry": "Ag", "relative_intensity": null, "raman_active": true, "kinetic_energy": "F 99%", "motion": "bends GdF₆ groups"}, {"frequency_cm-1": 206, "symmetry": "Bu (⊥ b)", "relative_intensity": 19, "raman_active": false, "kinetic_energy": "F 53%, K 38%"}, {"frequency_cm-1": 211, "symmetry": "Bu (⊥ b)", "relative_intensity": 1, "raman_active": false, "kinetic_energy": "F 67%, K 24%", "motion": "bends GdF₆ groups"}, {"frequency_cm-1": 212, "symmetry": "Ag", "relative_intensity": null, "raman_active": true, "kinetic_energy": "F 99%", "motion": "bends GdF₆ groups"}, {"frequency_cm-1": 213, "symmetry": "Au (∥ b)", "relative_intensity": 1, "raman_active": false, "kinetic_energy": "F 48%, K 39%", "motion": "bends GdF₆ groups"}, {"frequency_cm-1": 214, "symmetry": "Bg", "relative_intensity": null, "raman_active": true, "kinetic_energy": "F 86%", "motion": "bends GdF₆ groups"}, {"frequency_cm-1": 218, "symmetry": "Bg", "relative_intensity": null, "raman_active": true, "kinetic_energy": "F 90%", "motion": "bends GdF₆ groups"}, {"frequency_cm-1": 231, "symmetry": "Au (∥ b)", "relative_intensity": 2, "raman_active": false, "kinetic_energy": "F 72%, K 24%", "motion": "bends GdF₆ groups"}, {"frequency_cm-1": 235, "symmetry": "Bg", "relative_intensity": null, "raman_active": true, "kinetic_energy": "F 99%", "motion": "bends GdF₆ groups"}, {"frequency_cm-1": 343, "symmetry": "Bu (⊥ b)", "relative_intensity": 66, "raman_active": false, "kinetic_energy": "F 86%", "motion": "stretches Gd–F antisymmetrically"}, {"frequency_cm-1": 347, "symmetry": "Au (∥ b)", "relative_intensity": 100, "raman_active": false, "kinetic_energy": "F 84%", "motion": "stretches Gd–F antisymmetrically"}, {"frequency_cm-1": 349, "symmetry": "Bu (⊥ b)", "relative_intensity": 82, "raman_active": false, "kinetic_energy": "F 84%, Gd 15%", "motion": "stretches Gd–F antisymmetrically"}, {"frequency_cm-1": 357, "symmetry": "Ag", "relative_intensity": null, "raman_active": true, "kinetic_energy": "F 100%", "motion": "stretches Gd–F antisymmetrically"}, {"frequency_cm-1": 364, "symmetry": "Au (∥ b)", "relative_intensity": 15, "raman_active": false, "kinetic_energy": "F 83%, Gd 16%", "motion": "stretches Gd–F antisymmetrically"}, {"frequency_cm-1": 366, "symmetry": "Bg", "relative_intensity": null, "raman_active": true, "kinetic_energy": "F 100%", "motion": "stretches Gd–F antisymmetrically"}, {"frequency_cm-1": 368, "symmetry": "Ag", "relative_intensity": null, "raman_active": true, "kinetic_energy": "F 100%", "motion": "stretches Gd–F antisymmetrically"}, {"frequency_cm-1": 370, "symmetry": "Bu (⊥ b)", "relative_intensity": 63, "raman_active": false, "kinetic_energy": "F 84%", "motion": "stretches Gd–F antisymmetrically"}, {"frequency_cm-1": 378, "symmetry": "Au (∥ b)", "relative_intensity": 3, "raman_active": false, "kinetic_energy": "F 82%, Gd 18%", "motion": "stretches Gd–F antisymmetrically"}, {"frequency_cm-1": 392, "symmetry": "Bg", "relative_intensity": null, "raman_active": true, "kinetic_energy": "F 99%", "motion": "stretches Gd–F antisymmetrically"}, {"frequency_cm-1": 456, "symmetry": "Ag", "relative_intensity": null, "raman_active": true, "kinetic_energy": "F 100%", "motion": "stretches Gd–F symmetrically"}, {"frequency_cm-1": 459, "symmetry": "Bg", "relative_intensity": null, "raman_active": true, "kinetic_energy": "F 100%", "motion": "stretches Gd–F symmetrically"}]}, "ground_state": {"method": "r²SCAN", "program": "dft", "energy_above_hull_meV_per_atom": 33, "magnetic_order": "ferromagnetic", "kind_of_order_is_decided_in_this_method": false}, "notes_on_the_results": {"notes": ["The second strongest line, at 349 cm⁻¹, is 82% as strong as the strongest, so a small error could make them change places.", "The Born charges, as means over directions and each element's atoms, are 1.17 for K, 3.43 for Gd and −1.15 for F. A line's dipole needn't follow from the mean Born charges, since their principal values run from −1.73 to −0.82 for F.", "The polar mode at 33 cm⁻¹ is so soft that a small error in the forces would move it far.", "The remaining notes are on the crystal's structure and ground state.", "The magnetic order is undecided, since the lowest states are too close to rank with confidence."]}, "run_times": {"this_property": ["r²SCAN finite-difference Γ-point phonons with their ground state (20 atoms, 24 k-points, spin-polarised): 18 min on 16 vCPUs (Intel Xeon).", "r²SCAN single point with Berry-phase polarisation, 31 runs (20 atoms, 48 k-points, spin-polarised): 41 s to 3.1 min each on 16 vCPUs, summing to 51 min.", "HSE06 single point (20 atoms, 8 k-points, spin-polarised): 27 s on 16 vCPUs (AMD EPYC).", "HSE06 DFPT permittivity and Born charges with their ground state (20 atoms, 8 k-points, spin-polarised): 4.0 min on 32 vCPUs (AMD EPYC).", "Together these used 21 vCPU-hours."]}}